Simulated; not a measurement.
{"fragment": "Si3H8", "formula": "Si3H8", "covered_by": "CH3*, 6 in the cell, or 4.8 a nm²", "face": "tetragonal WSi₂(112)", "about": "Part of a network of reactions for the thermal atomic layer deposition of WSi2 on itself. The slab was cut from the crystal at rev-vdW-DF2's lattice (a = 3.226, c = 7.858 Å), and is 8.4 Å thick, with its lowest 57% of atoms held and Si outermost. In rev-vdW-DF2 it had the lowest surface energy of 19 endings of 9 low-index faces that aren't polar, each in its smallest cell, at chemical potentials midway between those of the film's equilibria with its two neighbouring solids. In rev-vdW-DF2's tests of this slab with Cl, CO and an adatom, a finer k-mesh than the energies' moved an energy of adsorption by up to 0.005 eV (0.3%), a wider cell (where the site was the same) by 0.04 eV (2.4%), and more held layers by 0.09 eV (5.5%), where the percentages are of those energies' mean size. Its outer atoms shift off their symmetric places, in patterns that lie within 0.02 eV a cell of one another. The film is taken to be this form of the crystal, though it may grow in another, or be amorphous.", "method": "Plane-wave PAW DFT in our DFT code. rev-vdW-DF2 made the structures and vibrations, from starts that learned potentials proposed, and r²SCAN+rVV10, optB88-vdW and RPBE are single points on those structures. optB88-vdW is close kin to rev-vdW-DF2, so their agreement shows little. RPBE has no dispersion, so it binds large fragments too weakly, to the slab and to each other. A star marks what is adsorbed. Energies are electronic, with no zero-point energy unless they say so. PET-MAD ran with D3 dispersion. The slab is W24Si60, with its lowest 48 atoms held, in a cell of 1.24 nm² by 27.5 Å, with a dipole correction. Its k-mesh is 2×2 shifted for structures and 3×3 for energies, which are extrapolated from a Gaussian smearing of 0.2 eV. Each energy had a search for lower electronic states. rev-vdW-DF2's also tested for a magnet, and the other methods have spin only where it found one. In a bond or a structure the slab's atoms are marked (s) and the layer's (l), and z is from the slab's highest atom under the layer alone. Atoms count as bonded within 1.22 times the sum of their covalent radii plus 0.1 Å, and hollows of different stacking aren't told apart. Wavenumbers are with the slab held still, so by the reduced mass the stretch of a bond to one of its atoms is too low, by up to about half where that atom is much the lighter. The layer is held still too, so the stretch of a heavy atom's bond to one of its light atoms can be several times too low. The layer's copies are spectators, and whatever the equation names is added to them. Every structure has that same count, which stay whole on the slab but are arranged anew, and its energy is taken against the layer alone, as its own search arranged it, which needn't be the lowest way. What is added can squeeze the spectators into the rest of a small cell, which can cost more than on a wide face at this coverage. Only a metal atom that is added, bare or in a complex, may bond to spectators, and not if one of its ligands is their like. Any other bond to one counts as another species, and so as another step. Whether such a layer would form, or last at a process's temperature, isn't tested here.", "the_layer_alone_in_rev-vdW-DF2": {"copies_by_their_bonds": {"C to 1 Si": 6}}, "known_errors": ["Against 9 binding energies of H, O and small molecules on Ru, Rh and Ir, derived from measurements, the mean absolute error was 0.33 eV (29% of the mean size) in rev-vdW-DF2, 0.49 (43%) in r²SCAN+rVV10, 0.33 (29%) in optB88-vdW and 0.29 (25%) in RPBE. In rev-vdW-DF2, all of them were too strong. RPBE's error is mostly that of NH₃ and two alkanes, which it binds too weakly or not at all. In rev-vdW-DF2, 7 differences between them of over 0.2 eV (0.61 on average) were 25% off, and 100% had the right sign. So rev-vdW-DF2 missed our pass mark (0.2 eV and 25%, with differences under 50% off and 85% right in sign). Trends between faces are barely tested. No measured case had a halogen, a precursor or a large ligand, or was on Mo or a compound.", "That check is of clean faces. Among spectators only two values were checked, water's binding among O on Ru and CO's barrier to burning among O on Rh (with 0.44 of a layer, against the measured 0.5), and the mean absolute error was 0.18 eV (20% of the mean size) in rev-vdW-DF2, 0.33 (37%) in r²SCAN+rVV10, 0.18 (21%) in optB88-vdW and 0.27 (30%) in RPBE. These are too few for a pass.", "A lower arrangement may exist. A fragment that is no step's reactant has seldom had such a start.", "Of 161 random states and tops on covered faces, a search twice as long from another seed found one lower by over 0.1 eV for 29 (18%), by 1.12 eV at most, and only a higher one for 25. It found one for 1 of the 2 that had none.", "In 14 random cases with no spin in the narrower cells, VASP's r²SCAN+rVV10 gave the saddles' heights over their two ends within 0.008 eV of this program's on average (1.0% of their mean size), and 0.04 eV at worst."], "search": "The learned potential PET-MAD relaxed 56 starts, and then 32 changes to the lowest. The starts brought the free molecule down onto the layer or into a hole in it, or took its poses from the clean face, so a lower form may lie behind a barrier. Another learned potential relaxed the lowest again. DFT relaxed 5 of the proposed structures.", "reaction": "Si3H8(g) → Si3H8*", "its_energy_eV": {"covered": {"rev-vdW-DF2": -0.37, "r²SCAN+rVV10": -0.39, "optB88-vdW": -0.52, "RPBE": 0.29, "range": "0.81 eV, 206% of their mean size (0.15 eV without RPBE)", "signs": "differ, but only by RPBE's"}, "clean": {"rev-vdW-DF2": -0.54, "r²SCAN+rVV10": -0.52, "optB88-vdW": -0.64, "RPBE": 0.28}}, "rise_from_the_clean_face_eV": {"rev-vdW-DF2": 0.17, "r²SCAN+rVV10": 0.14, "optB88-vdW": 0.12, "RPBE": 0.02, "range": "0.15 eV, 133% of their mean size (0.05 eV without RPBE)", "signs": "too near zero to tell"}, "in_rev-vdW-DF2": {"bonded": "it lies clear of the slab", "bonded_on_the_clean_face": "no bond to the slab", "bonds_to_the_slab_Å": "none, and the nearest contact is 3.69 Å", "own_bonds_Å": {"Si1–H2": 1.49, "Si1–H3": 1.5, "Si1–H4": 1.5, "Si1–Si5": 2.35, "Si5–H6": 1.5, "Si5–H7": 1.5, "Si5–Si8": 2.35, "Si8–H9": 1.5, "Si8–H10": 1.49, "Si8–H11": 1.5}, "bader_charge_e": 0.0, "bader_charges_e": {"Si1": 1.94, "Si5": 1.27, "Si8": 1.94}, "work_function_eV": {"the_layer_alone": 4.12, "with_it": 4.15}, "wavenumbers_cm-1": "31 38 43 56 75 88 126 195 198 318 362 418 437 448 548 578 688 691 839 859 895 914 919 920 924 2123 2134 2137 2142 2148 2151 2154 2157", "to_the_nearest_spectators_Å": ["H9–H(l) 2.52", "H4–H(l) 2.57", "Si8–H(l) 3.06"], "structure_Å": "Si1 0.00 0.00 4.42; H2 1.02 1.08 4.60; H3 -1.26 0.42 5.10; H4 -0.28 -0.15 2.96; Si5 0.77 -2.01 5.36; H6 0.97 -1.78 6.82; H7 -0.29 -3.06 5.22; Si8 2.79 -2.84 4.49; H9 2.68 -3.14 3.03; H10 3.88 -1.84 4.67; H11 3.16 -4.10 5.20; H(l) 2.48 -5.54 2.25; H(l) -2.74 -0.43 2.28; H(l) 2.07 -0.81 2.32"}, "run_times": ["a search for a fragment's layers with the learned potential PET-MAD (156 atoms): 7,983 s on 16 vCPUs (AMD EPYC).", "anneals by molecular dynamics, and relaxations with a learned potential, and not DFT (108 atoms): 103 s on one shared H100.", "relaxations with a learned potential, and not DFT, 2 runs (108 to 119 atoms): 1 to 3 s each on one shared H100.", "rev-vdW-DF2 relaxation of a slab in our DFT code, 6 runs (108 to 119 atoms): 114 to 534 s each on 16 vCPUs (AMD EPYC, Intel Xeon).", "rev-vdW-DF2 single point on a slab in our DFT code, with a search for lower electronic states, 4 runs (108 to 119 atoms): 53 to 310 s each on 16 vCPUs (AMD EPYC, Intel Xeon).", "a search for a fragment's poses with the learned potential PET-MAD (95 atoms): 637 s on 16 vCPUs (AMD EPYC).", "a search for a fragment's poses among spectators with the learned potential PET-MAD (119 atoms): 399 s on 16 vCPUs (AMD EPYC).", "r²SCAN+rVV10 single point on a slab in our DFT code, with a search for lower electronic states, 2 runs (108 to 119 atoms): 257 to 259 s each on 16 vCPUs (Intel Xeon).", "optB88-vdW single point on a slab in our DFT code, with a search for lower electronic states, 2 runs (108 to 119 atoms): 39 to 78 s each on 16 vCPUs (AMD EPYC, Intel Xeon).", "RPBE single point on a slab in our DFT code, with a search for lower electronic states, 2 runs (108 to 119 atoms): 44 to 96 s each on 16 vCPUs (Intel Xeon).", "rev-vdW-DF2 force constants of an adsorbate by finite differences in our DFT code, 2 runs (119 atoms): 759 to 836 s each on 16 vCPUs (AMD EPYC, Intel Xeon)."]}